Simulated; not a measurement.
{"step": "SiOH* → OH* + Si*", "face": "tetragonal MoSi₂(110)", "about": "Part of a network of reactions for the thermal atomic layer deposition of MoSi2 on itself. The slab was cut from the crystal at rev-vdW-DF2's lattice (a = 3.215, c = 7.867 Å), and is 6.8 Å thick, with its lowest 50% of atoms held and Mo and Si outermost. In rev-vdW-DF2 its surface energy is 8% above that of the lowest face that was tried, (112), at chemical potentials midway between those of the film's equilibria with its two neighbouring solids. In rev-vdW-DF2's tests of this slab with Cl, CO and an adatom, a finer k-mesh than the energies' moved an energy of adsorption by up to 0.005 eV (0.2%), a wider cell (where the site was the same) by 0.007 eV (0.3%), and more held layers by 0.04 eV (2.1%), where the percentages are of those energies' mean size. The film is taken to be this form of the crystal, though it may grow in another, or be amorphous.", "method": "Plane-wave PAW DFT in our DFT code. rev-vdW-DF2 made the structures and vibrations, from starts that learned potentials proposed, and r²SCAN+rVV10, optB88-vdW and RPBE are single points on those structures. optB88-vdW is close kin to rev-vdW-DF2, so their agreement shows little, and RPBE has no dispersion, so it binds large fragments too weakly. A star marks what is adsorbed. Each fragment is alone in its cell on a clean face, where a film that grows is crowded and rough. Energies are electronic, with no zero-point energy unless they say so. The slab is Mo28Si56, with its lowest 42 atoms held, in a cell of 1.25 nm² by 22.5 Å, with a dipole correction. Its k-mesh is 2×2 shifted for structures and 3×3 for energies, which are extrapolated from a Gaussian smearing of 0.2 eV. Each energy had a search for lower electronic states. rev-vdW-DF2's also tested for a magnet, and the other methods have spin only where it found one. Wavenumbers are with the slab held still, so by the reduced mass the stretch of a bond to one of its atoms is too low, by up to about half where that atom is much the lighter. Reactants and products are each at their lowest found, and apart, from runs that aren't among those timed here. Atoms count as bonded within 1.22 times the sum of their covalent radii plus 0.1 Å, and hollows of different stacking aren't told apart.", "search": "The learned potential PET-MAD began 18 scans and 40 guesses with the bonds half made, and refined the lowest, which it also tried at 24 other places. Another learned potential climbed from 32 copies of the lowest tops. DFT tried 3 of the lowest paths, and a lower one may exist. Moves between sites and conformers are taken to be faster than the step. One calculator jumped between all these structures, which is the likely cause of any warning on its trajectory's energy.", "known_errors": ["Against 15 barriers of small molecules on Ru, Rh, Ir and NiAl, derived from measurements (three are those of functionals that match molecular beams, one of them RPBE), the mean absolute error was 0.41 eV (46% of the mean size) in rev-vdW-DF2, 0.50 (55%) in r²SCAN+rVV10, 0.35 (39%) in optB88-vdW and 0.16 (18%) in RPBE. On average rev-vdW-DF2 put the 7 from the gas 0.56 eV (77%) too low, the 5 splittings on the surface 0.29 eV (31%) too low and the 3 recombinations 0.28 eV (22%) too high. In rev-vdW-DF2, 29 differences between them of over 0.2 eV (0.87 on average) were 58% off, and 86% had the right sign. So rev-vdW-DF2 missed our pass mark (0.2 eV and 25%, with differences under 50% off and 85% right in sign). RPBE met it. Trends between faces are barely tested. No measured case had a halogen, a precursor or a large ligand, or was on Mo or a silicide.", "A random 162 steps were searched again on PET-MAD alone, about three times as hard and from another seed. In rev-vdW-DF2 its top was over 0.1 eV lower (about 14% of a typical barrier) in 24, and that much higher in 11. Only 10 of the lower ones were converged saddles that lead to the products, and those were at most 0.5 eV lower.", "As a test of the program alone, VASP made r²SCAN+rVV10 single points on the same structures for 1099 steps of smaller fragments without spin. Its barriers differed from our DFT code's by a mean 0.004 eV (0.6% of their mean size), and by at most 0.03."], "outcome": "The top is a saddle that was converged on DFT's forces, with a negative curvature along its mode. DFT relaxations from its two sides gave the structures before and after it. Those could stop at 0.05 eV/Å, so either may be a shelf and no true minimum.", "top_above_the_reactants_eV": {"rev-vdW-DF2": 0.76, "r²SCAN+rVV10": 0.94, "optB88-vdW": 0.73, "RPBE": 0.95, "range": "0.22 eV, 26% of their mean size (0.21 eV without RPBE)"}, "reaction_energy_eV": {"rev-vdW-DF2": -0.03, "r²SCAN+rVV10": 0.01, "optB88-vdW": -0.04, "RPBE": 0.21, "range": "0.25 eV, of values near zero (0.05 eV without RPBE)", "signs": "differ, but only by RPBE's"}, "rates": {"about": "By transition-state theory, at kT/h over the highest in free energy of the top and the two sides, with no tunnelling, diffusion or count of equivalent paths. Where two fragments meet, a constant is per site, and is to be multiplied by both coverages. The adsorbate's atoms vibrate harmonically on a rigid slab, with imaginary modes and those under 50 cm⁻¹ raised to that, which understates the entropy of what is loosely bound.", "°C": [200, 300, 400], "forward": {"rev-vdW-DF2_zero_point_change_to_the_top_eV": -0.04, "rev-vdW-DF2_prefactor_over_the_top_at_300_°C_per_s": "2.9e+12", "log10_rate_constant_per_s": {"rev-vdW-DF2": [4.8, 6.2, 7.1], "r²SCAN+rVV10": [2.9, 4.6, 5.8], "optB88-vdW": [5.2, 6.5, 7.4], "RPBE": [2.8, 4.5, 5.7], "range": [2.4, 2.0, 1.7], "range_without_RPBE": [2.3, 1.9, 1.6]}}, "backward": {"rev-vdW-DF2_zero_point_change_to_the_top_eV": -0.06, "rev-vdW-DF2_prefactor_over_the_top_at_300_°C_per_s": "2.4e+13", "log10_rate_constant_per_s": {"rev-vdW-DF2": [5.5, 7.0, 8.0], "r²SCAN+rVV10": [4.0, 5.7, 6.9], "optB88-vdW": [5.7, 7.1, 8.1], "RPBE": [6.1, 7.4, 8.4], "range": [2.1, 1.7, 1.5], "range_without_RPBE": [1.7, 1.4, 1.2]}}}, "in_rev-vdW-DF2": {"apart": {"SiOH*": "Si to 2 Mo and 2 Si", "OH*": "O to 1 Mo and 1 Si", "Si*": "Si to 2 Mo and 2 Si"}, "along_the_path": {"before": {"eV_against_the_top_on_the_structures_mesh": -0.44, "parting_O1–Si3_Å": 1.8, "bonded": "O to 1 Mo; Si to 1 Mo and 2 Si"}, "top": {"eV_against_the_top_on_the_structures_mesh": 0.0, "parting_O1–Si3_Å": 2.48, "bonded": "O to 1 Mo; Si to 2 Mo and 2 Si"}, "after": {"eV_against_the_top_on_the_structures_mesh": -0.09, "parting_O1–Si3_Å": 3.02, "bonded": "O to 1 Mo; Si to 2 Mo and 2 Si"}}, "at_the_top": {"bonds_to_the_slab_Å": {"O1–Mo(s)": [2.04], "Si3–Si(s)": [2.29, 2.29], "Si3–Mo(s)": [2.9, 2.94]}, "own_bonds_Å": {"O1–H2": 0.97}, "bader_charge_e": -0.27, "bader_charges_e": {"O1": -1.12, "H2": 0.54, "Si3": 0.31}, "work_function_eV": {"clean": 4.45, "with_it": 4.58}, "d_band_centre_of_the_bonded_atoms_when_clean_eV": -0.11, "largest_move_of_a_slab_atom_Å": 0.23, "wavenumbers_cm-1": "214i 108 125 193 288 325 455 647 3634", "structure_Å": "O1 0.00 0.00 2.11; H2 -0.50 -0.68 2.59; Si3 2.34 0.77 1.80; Mo(s) 0.10 -0.04 0.08; Si(s) 1.81 2.21 0.10; Si(s) 2.80 -0.66 0.08; Mo(s) 4.43 1.52 -0.07"}}, "run_times": ["a search for a fragment's poses with the learned potential PET-MAD (87 atoms): 167 s on 16 vCPUs (AMD EPYC).", "a search for a step's saddles with the learned potential PET-MAD (87 atoms): 1,604 s on 16 vCPUs (Intel Xeon).", "rev-vdW-DF2 search for a saddle and its ends in our DFT code, with the learned potential PET-MAD choosing the steps (87 atoms): 622 s on 16 vCPUs (AMD EPYC).", "rev-vdW-DF2 relaxation of a slab in our DFT code (84 atoms): 23 s on 16 vCPUs (AMD EPYC).", "rev-vdW-DF2 single point on a slab in our DFT code, with a search for lower electronic states, 3 runs (84 to 87 atoms): 35 to 324 s each on 16 vCPUs (AMD EPYC, Intel Xeon).", "r²SCAN+rVV10 single point on a slab in our DFT code, with a search for lower electronic states, 2 runs (84 to 87 atoms): 78 to 251 s each on 16 vCPUs (AMD EPYC, Intel Xeon).", "optB88-vdW single point on a slab in our DFT code, with a search for lower electronic states, 2 runs (84 to 87 atoms): 47 to 63 s each on 16 vCPUs (AMD EPYC, Intel Xeon).", "RPBE single point on a slab in our DFT code, with a search for lower electronic states, 2 runs (84 to 87 atoms): 28 to 101 s each on 16 vCPUs (AMD EPYC, Intel Xeon).", "searches for saddles and their ends with a learned potential, and not DFT (87 atoms): 14 s on one shared H100.", "rev-vdW-DF2 force constants of an adsorbate by finite differences in our DFT code (87 atoms): 231 s on 16 vCPUs (AMD EPYC)."]}